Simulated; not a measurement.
{"formula": "Sc11Nb3O24", "space_group": "P1", "property": "point defect", "of": {"defect": "F on O's site", "site": ["O", "1a", 0.3054, 0.7625, 0.1238]}, "method": {"name": "HSE06 supercell at one k-point, with the atoms held where r²SCAN left them after a search in PBEsol, and corrected for its size", "program": "VASP 6.6.1, with our DFT code for the band gap and the permittivities, and pydefect 0.10.1 for the correction"}, "notes": ["Only the nearest neighbours are listed, so longer bonds may be left out.", "In such a compound of Nb, HSE06's gap may be too wide as well as too narrow, and the levels' depths err with it.", "The remaining notes are on the crystal's structure and ground state.", "In a wide-gap oxide of Ti, V, Nb, Ta, Mo or W, the gap in r²SCAN is typically 0 to 15% below the measured edge of absorption, by our tests."], "caution": "Some of these results are doubtful; see the notes after them.", "structure": {"cell": {"a": 6.071, "b": 6.115, "c": 23.563, "alpha": 92.93, "beta": 92.93, "gamma": 99.26}, "sites": [["Sc", "1a", 0, 0, 0], ["Sc", "1a", 0.0055, 0.8263, 0.1546], ["Sc", "1a", 0.0232, 0.6618, 0.3032], ["Sc", "1a", 0.0427, 0.3941, 0.5692], ["Sc", "1a", 0.0479, 0.1536, 0.8674], ["Sc", "1a", 0.2276, 0.7498, 0.687], ["Sc", "1a", 0.234, 0.5146, 0.9823], ["Sc", "1a", 0.2733, 0.8998, 0.5533], ["Sc", "1a", 0.2733, 0.4138, 0.1175], ["Sc", "1a", 0.3013, 0.6387, 0.8267], ["Sc", "1a", 0.477, 0.0064, 0.9364], ["Sc", "1a", 0.4869, 0.7766, 0.2312], ["Sc", "1a", 0.5118, 0.5088, 0.4986], ["Sc", "1a", 0.5145, 0.1569, 0.8043], ["Sc", "1a", 0.5517, 0.6571, 0.3664], ["Sc", "1a", 0.7315, 0.2608, 0.1857], ["Sc", "1a", 0.7381, 0.0229, 0.4815], ["Sc", "1a", 0.7719, 0.4114, 0.0548], ["Sc", "1a", 0.8048, 0.1451, 0.326], ["Sc", "1a", 0.8108, 0.91, 0.6149], ["Sc", "1a", 0.9805, 0.5099, 0.4354], ["Sc", "1a", 0.9827, 0.2716, 0.7312], ["Nb", "1a", 0.2561, 0.2452, 0.2491], ["Nb", "1a", 0.2724, 0.0849, 0.404], ["Nb", "1a", 0.5113, 0.3189, 0.6517], ["Nb", "1a", 0.5437, 0.8928, 0.0755], ["Nb", "1a", 0.7535, 0.7491, 0.7492], ["Nb", "1a", 0.7675, 0.5817, 0.9041], ["O", "1a", 0.0245, 0.6197, 0.7584], ["O", "1a", 0.0499, 0.5076, 0.8791], ["O", "1a", 0.0536, 0.7042, 0.608], ["O", "1a", 0.0845, 0.3039, 0.0453], ["O", "1a", 0.1282, 0.1694, 0.172], ["O", "1a", 0.1532, 0.1177, 0.3217], ["O", "1a", 0.1628, 0.7614, 0.3865], ["O", "1a", 0.1593, 0.8335, 0.2342], ["O", "1a", 0.1938, 0.6028, 0.5061], ["O", "1a", 0.2252, 0.2024, 0.946], ["O", "1a", 0.2327, 0.407, 0.6796], ["O", "1a", 0.2357, 0.3003, 0.7982], ["O", "1a", 0.2945, 0.865, 0.0103], ["O", "1a", 0.2966, 0.9541, 0.8564], ["O", "1a", 0.3054, 0.7625, 0.1238], ["O", "1a", 0.3386, 0.536, 0.2941], ["O", "1a", 0.3734, 0.4078, 0.4135], ["O", "1a", 0.388, 0.0683, 0.4811], ["O", "1a", 0.4028, 0.0089, 0.6422], ["O", "1a", 0.4027, 0.3687, 0.5769], ["O", "1a", 0.4438, 0.8414, 0.7572], ["O", "1a", 0.4663, 0.6496, 0.9218], ["O", "1a", 0.4731, 0.4564, 0.1962], ["O", "1a", 0.4883, 0.555, 0.0481], ["O", "1a", 0.5304, 0.1952, 0.1043], ["O", "1a", 0.5327, 0.1291, 0.2585], ["O", "1a", 0.5559, 0.0115, 0.3788], ["O", "1a", 0.5919, 0.8156, 0.5481], ["O", "1a", 0.6299, 0.6677, 0.6707], ["O", "1a", 0.6456, 0.3273, 0.7331], ["O", "1a", 0.6525, 0.6142, 0.822], ["O", "1a", 0.6539, 0.2591, 0.8876], ["O", "1a", 0.6823, 0.0989, 0.0081], ["O", "1a", 0.6976, 0.9175, 0.1693], ["O", "1a", 0.7291, 0.71, 0.446], ["O", "1a", 0.7413, 0.8057, 0.296], ["O", "1a", 0.791, 0.3635, 0.505], ["O", "1a", 0.8019, 0.4606, 0.3561], ["O", "1a", 0.8102, 0.2613, 0.632], ["O", "1a", 0.8316, 0.0376, 0.7946], ["O", "1a", 0.852, 0.8461, 0.0719], ["O", "1a", 0.8632, 0.9067, 0.9145], ["O", "1a", 0.8897, 0.568, 0.9808], ["O", "1a", 0.9134, 0.488, 0.1365], ["O", "1a", 0.9455, 0.3479, 0.2563], ["O", "1a", 0.9725, 0.1528, 0.421], ["O", "1a", 0.9734, 0.9499, 0.6994], ["O", "1a", 0.998, 0.0534, 0.5482]], "relaxed_in": "r²SCAN", "starting_structure": "a calculated one from the Materials Project"}, "values": {"host_band_gap_eV": 4.52, "stable_charges": null, "transition_levels": [{"charges": "+1/0", "above_valence_band_eV": null, "below_conduction_band_eV": null}]}, "ground_state": {"method": "r²SCAN", "program": "our DFT code", "energy_above_hull_meV_per_atom": 12, "magnetic_order": "none"}, "notes_on_the_results": {"notes": ["Charges from +1 to −1 were calculated, in a supercell of 228 atoms whose images lie 9.3 Å apart. There, at one mean-value k-point, away from Γ, VASP relaxed twelve defect structures with PBEsol, and then, with r²SCAN, the best at each charge that the defect held. A relaxation stops, often at its first step in the second functional, once it is predicted to gain under 4 meV more in the first or 8 meV in the second, and that gain is counted. One that runs out of steps may have up to 50 meV left. The size correction (after Kumagai and Oba) uses a static permittivity of 24 to 32 by axis. Of three sites it is on the one that is lowest at a charge of +1, by 0.04 and 0.34 eV in PBEsol. Its other charges were started only there, and on another site its levels may differ. Of the 48 sites that O has, only three were calculated.", "VASP then ran HSE06 on two of the defect's structures and on the perfect cell, with the atoms held. Those are the states that were stable in r²SCAN or might become so, and the hybrid hasn't tested any other charge. The valence-band top is the perfect cell's highest level, moved by r²SCAN's step from its k-point to the true top, and the gap of 4.5 eV is HSE06's by our DFT code.", "The study in r²SCAN has these doubts. An electron traps itself beside it by 0.68 eV, and in the perfect crystal by 0.71 eV, so the defect hardly binds it, and the energy and levels at a charge of 0 aren't counted. The hybrid ran only on its structures, so a level beside a charge of 0 isn't settled here either.", "As the Fermi level rises through the gap, the defect's charge seems to go from +1 to 0. (+1/0) isn't settled, and came out 3.87 eV above the valence-band top and 0.65 eV below the conduction-band bottom. No negative state was found to be stable in the gap (but no starting structure put a second electron into the first one's distortion).", "Counting from the valence-band top, the study from r²SCAN's energies, in the same gap, has (+1/0) at 3.84 eV. That study's energy at a charge of 0 isn't plain r²SCAN's, whose self-interaction tends to spread a carrier. The trapped electron's energy is taken from its orbital, as calculated in the same structure without that carrier. Not all of that study's levels are settled.", "At a charge of +1, it has 2 Sc at 2.12 to 2.22 Å, 1 Nb at 2.19 Å and 2 O at 2.48 to 2.55 Å, where O had 1 Nb at 1.98 Å, 2 Sc at 2.08 to 2.11 Å and 2 O at 2.54 to 2.57 Å. At a charge of 0, with one unpaired electron and 91% of the atoms' spin on one Nb, it has 2 Sc at 2.11 to 2.18 Å, 1 Nb at 2.18 Å and 1 O at 2.53 Å, where O had 1 Nb at 1.98 Å, 2 Sc at 2.08 to 2.11 Å and 1 O at 2.54 Å.", "With self-interaction taken out, the study in r²SCAN traps an electron 0.68 eV from the conduction-band bottom, at a charge of 0. Methods can differ by half an eV or more on such a carrier, even on one structure.", "At a charge of −1 the extra electrons spread widely from each of the search's usual starting structures that settled in PBEsol, whose conduction band lies too low. A DX centre isn't ruled out.", "Another form of this crystal is 4 meV per atom lower, so this one may be unstable to a distortion that this supercell can't hold."], "on_the_method": {"known_error": "Twenty donors' levels were 0.13 eV from measured ones on average, but the eight deeper than 0.1 eV were 0.3 off and the worst 1.2."}}, "run_times": {"this_property": ["Our DFT code, r²SCAN single point (76 atoms, 16 k-points): 23 s on 16 vCPUs (AMD EPYC).", "Our DFT code, HSE06 single point with band energies (76 atoms, 9 k-points, bands at 4 k-points): 12 min on 32 vCPUs (AMD EPYC).", "Our DFT code, r²SCAN single point with band energies (76 atoms, 30 k-points, bands at 4 k-points): 50 s on 16 vCPUs (AMD EPYC).", "Our DFT code, r²SCAN DFPT Γ-point phonons, permittivity and Born charges with their ground state (76 atoms, 16 k-points, further k-points of its own for the field's response): 90 min on 16 vCPUs (AMD EPYC).", "pydefect, finite-size charge corrections, 15 runs: 3 to 5 s each on 4 vCPUs, summing to 56 s.", "Its runs, timed or not, include those on the perfect crystal, and the semilocal search for the defect's structures."]}}